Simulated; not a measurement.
{"formula": "CaNiAs2", "space_group": "Cmcm", "property": "orbital make-up of the electronic states", "method": {"name": "r²SCAN, with Löwdin's projections of the states", "program": "our DFT code", "known_error": "In our tests on 61 crystals, our DFT code and VASP agreed within 0.05 eV on a centre and 1 point on a share nine times in ten, but another choice of orbitals often changes a share by 10 to 60% of itself, and typically moves a centre by 0.1 eV, or by 0.3 for an early metal's d and 0.7 for a metal's p."}, "notes": ["Our DFT code projects the states on free atoms' orbitals, made orthogonal by Löwdin's method, and our own script averages over energy, so counts and shares are approximate.", "A shell's centre is the mean energy of the middle 80% of its filled states, over all its element's atoms, and its marks are the means around their 10% and 90% points. Its count includes its share of the bonds, so a formally empty shell has one too.", "Energies are from the Fermi level, and states are counted down to −12 eV, or −17 for As 4s and As 4p. A shell may have gaps between its marks, so its centre is a mean and needn't be a level. Weight in a distant band can pull a mark far out, and the centre too.", "Densities of states are of both spins, and are converged to about 5%, except beside narrow peaks and in dips. Those at the Fermi level are averaged over about 0.1 eV, so beside a steep edge they take in its tail.", "The rest of the states lies in shells that aren't named, such as most elements' outer s, or in no orbital, as between the atoms. Most metals' empty p shells aren't projected on, so their neighbours' counts and shares take in part of that weight.", "The empty d shell of Ca is projected on for the shares, and not for the counts.", "The d shell of Ca is wide enough to take in part of the neighbours' states, so its weight at the Fermi level can be too high."], "structure": {"cell": {"a": 4.216, "b": 15.93, "c": 4.452}, "sites": [["Ca", "4c", 0, 0.1057, 0.25], ["Ni", "4c", 0, 0.3148, 0.25], ["As", "4c", 0, 0.4601, 0.25], ["As", "4c", 0, 0.7461, 0.25]], "relaxed_in": "r²SCAN", "starting_structure": "a calculated one from the Alexandria database"}, "values": {"filled_shells": {"Ni 3d": {"electrons_per_atom": 8.9, "centre_eV": -2.29, "lower_mark_eV": -4.1, "upper_mark_eV": -1.0}, "As 4s": {"electrons_per_atom": 1.8, "centre_eV": -11.44, "lower_mark_eV": -13.3, "upper_mark_eV": -5.6}, "As 4p": {"electrons_per_atom": 3.9, "centre_eV": -3.77, "lower_mark_eV": -6.8, "upper_mark_eV": -1.0}}, "states_at_the_fermi_level_per_eV_per_atom": 0.36, "mean_states_per_eV_per_atom_in_ranges_from_the_fermi_level": {"−1.5 to 0 eV": 0.56, "−0.3 to 0 eV": 0.36, "0 to 0.3 eV": 0.36, "0 to 1.5 eV": 0.33}, "shares_at_the_fermi_level_percent": {"As 4p": 43, "Ni 3d": 35, "Ca 3d": 10, "As 4s": 5, "the rest": 6}, "states_at_the_fermi_level_per_eV_per_atom_of_its_element": {"Ca 3d": 0.15, "Ni 3d": 0.51, "As 4s": 0.036, "As 4p": 0.31}}, "ground_state": {"method": "r²SCAN", "program": "our DFT code", "energy_above_hull_meV_per_atom": 38, "magnetic_order": "none"}, "notes_on_the_results": {"notes": ["Within 1.5 eV of the Fermi level the density of states, per eV and atom and averaged over about 0.1 eV, is highest (0.92) at the lower end of that range. Within 1.5 eV of the Fermi level it is lowest (0.26) at +1.10 eV."]}, "run_times": {"this_property": ["Our DFT code, r²SCAN single point with density of states, 2 runs (8 atoms, 648 k-points, 3,840-point k-mesh for the density of states): 26 to 37 s each on 16 vCPUs (AMD EPYC).", "Of these, the runs added for the analysis of the shells (methods run: r²SCAN) used 6.9 vCPU-minutes.", "Of these, the runs added for the analysis of the Fermi level (methods run: r²SCAN) used 9.9 vCPU-minutes.", "A calculation may also rest on runs that weren't added for it."]}}